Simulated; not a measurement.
{"formula": "La2IrTe", "space_group": "R-3m", "property": "relaxed structure and formation energy", "method": {"name": "r²SCAN+rVV10", "program": "our DFT code"}, "notes": ["A learned potential took the relaxation's first steps, and DFT finished it. No distortion of lower symmetry was looked for, except any that an order of spins or orbitals brings, so the crystal may be unstable against one.", "The values with spin–orbit coupling rest on a further run, with no atom moved. All the others leave it out. In our tests on six compounds, our DFT code and VASP differed by 0.01 eV per atom on average in the coupling's effect on the formation energy.", "The hull is built from a list of measured and predicted phases of these elements, in the same method. Most of those were relaxed by a learned potential and then loosely by DFT, which in a few left the potential's cell as it was.", "In our tests the cohesive energies of 22 transition metals missed by 0.4 eV per atom on average, and a compound carries its elements' errors in proportion.", "The states at the Fermi level are averaged over about 0.1 eV.", "The formation energy is relative to double hcp La, fcc Ir and trigonal Te.", "Our list of phases has no other structure of this formula, so none was compared."], "structure": {"cell": {"a": 4.276, "c": 22.646}, "sites": [["La", "6c", 0, 0, 0.2637], ["Ir", "3a", 0, 0, 0], ["Te", "3b", 0, 0, 0.5]], "relaxed_in": "r²SCAN+rVV10", "before_relaxation": {"source": "a calculated one from the Alexandria database", "space_group": "R-3m", "cell": {"a": 4.299, "c": 22.767}, "sites": [["La", "6c", 0, 0, 0.2636], ["Ir", "3a", 0, 0, 0], ["Te", "3b", 0, 0, 0.5]]}}, "values": {"formation_energy_eV_per_atom": -1.291, "energy_above_hull_meV_per_atom": 21, "cohesive_energy_eV_per_atom": 5.93, "band_gap_eV": 0.0, "states_at_fermi_level_per_eV_per_atom": 0.62, "unenhanced_sommerfeld_coefficient_mJ_per_K2_per_mol_of_atoms": 1.46, "density_g_per_cm3": 8.3, "volume_Å3_per_atom": 29.88, "magnetic_order": "none", "formation_energy_with_spin_orbit_eV_per_atom": -1.258, "band_gap_with_spin_orbit_eV": 0.0, "states_at_fermi_level_with_spin_orbit_per_eV_per_atom": 0.68, "dimensions_of_bonding": 3, "is_polar": false, "nearest_neighbours_Å": {"La–Ir": 2.93, "La–Te": 3.31}, "neighbours": {"La": "3 Ir at 2.93 Å and 3 Te at 3.31 Å", "Ir": "6 La at 2.93 Å [octahedron, angles 86 to 94°]", "Te": "6 La at 3.31 Å [TeLa₆ octahedron, angles 81 to 99°]"}, "lowest_mixture_of_other_formulas": [{"formula": "La6IrTe5", "space_group": "C2/m", "share_of_atoms": 0.6, "formation_energy_eV_per_atom": -1.688, "structure_is_by_analogy": true}, {"formula": "LaIr", "space_group": "P6_3/mmc", "share_of_atoms": 0.4, "formation_energy_eV_per_atom": -0.748, "structure_is_from": "Alexandria"}], "energy_above_that_mixture_meV_per_atom": 21}, "notes_on_the_results": {"notes": ["Through its 3 Te, La shares edges with 3 La, and corners with 9 La (La–Te–La 81 to 180°). That count leaves out Ir.", "The relaxed crystal is itself among the listed phases, one from Alexandria.", "No lower state came from starting with parallel or opposed spins. The first, coarse run had moments, which died in the relaxation."], "on_the_method": {"known_error": "On compounds with a large volume per atom in our tests, it missed measured formation enthalpies by 0.06 eV per atom and volumes by 1.7% on average. Its competing phases and elements may have used any of our builds. Put on one zero, their energies agreed within 0.13 meV per atom in nine of ten, but about one magnetic run in fifty ended in another state."}}, "run_times": {"relaxation_and_ground_state": ["The learned potential PET-MAD, first guess at the structure, which DFT may not use (4 atoms): 14 s on 4 vCPUs (AMD EPYC).", "Our DFT code, r²SCAN+rVV10 single point, 8 runs: from 4 s (4 atoms, 81 k-points, spin-polarised) to 18 s (8 atoms, 128 k-points, spin-polarised, light settings) on 4 vCPUs (AMD EPYC), summing to 88 s.", "Our DFT code, r²SCAN+rVV10 single point, 2 runs (8 atoms, 128 k-points, spin-polarised, light settings): 10 to 11 s each on 16 vCPUs (AMD EPYC).", "Our DFT code, r²SCAN+rVV10 relaxation, 2 runs (4 atoms, 4 steps): 9 s (392 k-points, spin-polarised) and 12 s (2,048 k-points) on 16 vCPUs (AMD EPYC).", "Our DFT code, r²SCAN+rVV10 single point with band energies (4 atoms, 400 k-points, bands at 229 k-points): 15 s on 4 vCPUs (AMD EPYC).", "Our DFT code, r²SCAN+rVV10 single point with density of states (4 atoms, 1,323 k-points): 9 s on 16 vCPUs (AMD EPYC).", "Our DFT code, r²SCAN+rVV10+SOC single point with density of states (4 atoms, 1,323 k-points): 17 s on 16 vCPUs (AMD EPYC).", "Together these used 26 vCPU-minutes."]}}